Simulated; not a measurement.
{"formula": "Y2Ag5", "space_group": "Ibam", "property": "Bader charges", "method": {"name": "r²SCAN, with Bader's analysis of the density", "program": "our DFT code", "known_error": "In our tests on over 100 crystals, our DFT code's and VASP's mean charges of an element differed by 0.01 e in the median, and by about 0.3 e at most, in perchlorates, where our DFT code's match a calculation with all the electrons."}, "notes": ["Sites are numbered by element in the order of the structure's list, and are given only where an element's atoms differ by 0.05 e or more.", "A Bader charge is not an oxidation state: in a salt it's usually smaller, and in an alloy it also counts how the atoms share the space.", "Our own script averages the atoms' charges, and gives any maximum of the density on a bond between two like atoms of a non-metal or metalloid to those atoms.", "Electrons between the atoms, as in an electride, count as an atom's unless the density has a maximum there."], "structure": {"cell": {"a": 7.537, "b": 12.94, "c": 6.06}, "sites": [["Y", "8j", 0.1831, 0.3978, 0], ["Ag", "4a", 0, 0, 0.25], ["Ag", "8g", 0, 0.2206, 0.25], ["Ag", "8j", 0.222, 0.6345, 0]], "relaxed_in": "r²SCAN", "starting_structure": "a calculated one from the Alexandria database"}, "values": {"mean_charges_e": {"Y": 1.69, "Ag": -0.67}, "charges_of_unlike_sites_e": {"Ag1": -0.51, "Ag2": -0.51, "Ag3": -0.92}, "mean_basin_volumes_Å3": {"Y": 16.7, "Ag": 22.9}}, "ground_state": {"method": "r²SCAN", "program": "our DFT code", "energy_above_hull_meV_per_atom": 50, "magnetic_order": "none"}, "run_times": {"this_property": ["Our DFT code, r²SCAN single point with Bader charges (14 atoms, 300 k-points): 18 s on 16 vCPUs (Intel Xeon)."]}}